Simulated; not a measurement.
{"formula": "Cu5V2O10", "space_group": "P2_1/c", "property": "surface energy and band edges", "of": {"face": "(1 0 -1)", "termination": "O, with O at 0.83 Å, O at 0.94 Å, Cu at 1.05 Å, CuO at 1.22 Å and O at 1.51 Å beneath it as cut"}, "method": {"name": "r²SCAN on a slab", "program": "dft", "known_error": "Magnets with a gap are untested, and on ten faces of other crystals ionisation energies were on average 0.8 eV too low in r²SCAN and 0.4 eV off in HSE06, and up to 1.7 and 1.1 too low."}, "notes": ["The slab was started in the crystal's magnetic order, and no other was tried at the face.", "The band edges are the crystal's own, and leave out the face's states in the gap.", "The moments are sizes, for each element's outermost atoms, however deep those lie. Each is within a sphere whose radius is about 0.4 of its atom's shortest bond, so a change in that bond at the face changes the value by that alone.", "The cut isn't flat, but goes round some atoms.", "The slab's atoms weren't shaken in DFT, so any distortion that orders the orbitals at the face may have been missed. In our tests with a U on six faces whose ions have a choice of orbitals, shaking lowered two surface energies, by 12 and 23%.", "The slab is bare and stoichiometric. A learned potential (PET-OMat) chose its cut and starting positions, from which r²SCAN relaxed it, with its middle held. A reconstruction may have been missed.", "The remaining notes are on the crystal's structure and ground state.", "r²SCAN can choose the wrong magnetic order, or give one to a crystal that really has none."], "caution": "Some of these results are doubtful; see the notes after them.", "values": {"surface_energy_J_per_m2": 0.93, "ionisation_energy_eV": 6.68, "electron_affinity_eV": 5.92, "gap_at_face_eV": 0.51, "empty_surface_states_below_conduction_bottom_eV": 0.25, "tensile_surface_stress_averaged_over_directions_N_per_m": 0.8, "outer_atoms_move_out_from_slab_middle_A": {"O": -0.04}, "moment_within_spheres_of_topmost_atoms_μB": {"Cu": 0.52}, "their_moment_within_spheres_in_the_crystal_μB": {"Cu": 0.61}}, "structure": {"cell": {"a": 8.376, "b": 6.183, "c": 16.195, "beta": 108.29}, "sites": [["Cu", "4e", 0.0245, 0.0704, 0.0875], ["Cu", "4e", 0.0609, 0.576, 0.1033], ["Cu", "4e", 0.159, 0.1333, 0.7812], ["Cu", "4e", 0.2696, 0.2339, 0.9806], ["Cu", "4e", 0.3688, 0.1991, 0.6727], ["V", "4e", 0.2164, 0.669, 0.8309], ["V", "4e", 0.4358, 0.6865, 0.6066], ["O", "4e", 0.0382, 0.1926, 0.9743], ["O", "4e", 0.0737, 0.6544, 0.7277], ["O", "4e", 0.1317, 0.1991, 0.6604], ["O", "4e", 0.1716, 0.0465, 0.3919], ["O", "4e", 0.1878, 0.5797, 0.3744], ["O", "4e", 0.2928, 0.6198, 0.1133], ["O", "4e", 0.3328, 0.0649, 0.0855], ["O", "4e", 0.3962, 0.1594, 0.7978], ["O", "4e", 0.4055, 0.6502, 0.8199], ["O", "4e", 0.4901, 0.2473, 0.4739]], "relaxed_in": "r²SCAN", "starting_structure": "a measured one from the Crystallography Open Database", "slab": {"atoms": 204, "thickness_A": 24.6, "surface_cell": {"a": 6.18, "b": 15.72, "gamma": 90.0}}}, "ground_state": {"method": "r²SCAN", "program": "dft", "energy_above_hull_meV_per_atom": 14, "magnetic_order": "ferrimagnetic"}, "notes_on_the_results": {"notes": ["Those differ slightly, which adds to the error of any difference between the runs, and can by itself fail a check.", "HSE06 wasn't run on this slab, and so gives no band edges, but it gives the crystal a gap of 2.93 eV.", "The cut breaks 12.3 Cu–O (1.88 to 2.02 Å) bonds per nm², besides 2.1 Cu–O (2.59 Å) contacts, for the two new faces together.", "The remaining notes are on the crystal's structure and ground state.", "Without a U, the gap in r²SCAN of a compound with moments on an open d shell can be several times too narrow."]}, "run_times": {"this_property": ["The learned potential PET-OMat, first guess at the structure, which DFT may not use (68 atoms): 18 s on 4 vCPUs (Intel Xeon).", "The learned potential PET-OMat, screening and relaxations of candidate slabs, 6 runs: from 11 s (at most 96 atoms) to 17 min (at most 187 atoms, 6 faces) on 16 vCPUs (AMD EPYC), summing to 36 min.", "r²SCAN relaxation in a fixed cell, 6 runs (spin-polarised, cell with vacuum): from 1.8 min (68 atoms, 12 k-points, 7 steps) to 14 min (204 atoms, 8 k-points, 7 steps) on 16 vCPUs (AMD EPYC), summing to 45 min.", "r²SCAN relaxation in a fixed cell (204 atoms, 8 k-points, spin-polarised, cell with vacuum, 6 steps): 8.3 min on 32 vCPUs (AMD EPYC).", "r²SCAN single point, 12 runs (spin-polarised): from 29 s (68 atoms, 6 k-points, cell with vacuum) to 12 min (204 atoms, 10 k-points, cell with vacuum) on 16 vCPUs (AMD EPYC), summing to 56 min.", "r²SCAN single point with band energies, 6 runs (spin-polarised): from 20 s (68 atoms, 9 k-points, bands at 1 k-point) to 20 min (204 atoms, 10 k-points, bands at 10 k-points, cell with vacuum) on 16 vCPUs (AMD EPYC), summing to 57 min.", "HSE06 single point with band energies (68 atoms, 6 k-points, bands at 3 k-points, spin-polarised): 2.3 min on 32 vCPUs (AMD EPYC).", "HSE06 single point (68 atoms, 6 k-points, spin-polarised, cell with vacuum): 6.0 min on 16 vCPUs (AMD EPYC).", "r²SCAN relaxation in a fixed cell (136 atoms, 8 k-points, spin-polarised, cell with vacuum, 8 steps): 2.0 h on 32 vCPUs (AMD EPYC).", "Together these used 124 vCPU-hours.", "These runs were for 4 cuts of its faces together."]}}